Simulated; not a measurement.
{"formula": "LaNi2Rh", "space_group": "R-3m", "property": "Bader charges", "method": {"name": "r²SCAN, with Bader's analysis of the density", "program": "our DFT code", "known_error": "In our tests on over 100 crystals, our DFT code's and VASP's mean charges of an element differed by 0.01 e in the median, and by about 0.3 e at most, in perchlorates, where our DFT code's match a calculation with all the electrons."}, "notes": ["Sites are numbered by element in the order of the structure's list, and are given only where an element's atoms differ by 0.05 e or more.", "A Bader charge is not an oxidation state: in a salt it's usually smaller, and in an alloy it also counts how the atoms share the space.", "Our own script averages the atoms' charges, and gives any maximum of the density on a bond between two like atoms of a non-metal or metalloid to those atoms.", "Electrons between the atoms, as in an electride, count as an atom's unless the density has a maximum there.", "The remaining notes are on the crystal's structure and ground state.", "r²SCAN can give a metal moments that are too large, or that the real one lacks, and can choose the wrong order."], "caution": "The crystal's structure or ground state is in some doubt; see the notes after the results.", "structure": {"cell": {"a": 5.063, "c": 26.13}, "sites": [["La", "3a", 0, 0, 0], ["La", "6c", 0, 0, 0.1379], ["Ni", "18h", 0.1668, 0.8332, 0.2523], ["Rh", "3b", 0, 0, 0.5], ["Rh", "6c", 0, 0, 0.3315]], "relaxed_in": "r²SCAN", "starting_structure": "a calculated one from the Open Quantum Materials Database"}, "values": {"mean_charges_e": {"La": 1.31, "Ni": -0.32, "Rh": -0.66}, "charges_of_unlike_sites_e": {"La1": 1.44, "La2": 1.25, "Rh1": -0.94, "Rh2": -0.53}, "mean_basin_volumes_Å3": {"La": 19.4, "Ni": 13.8, "Rh": 17.4}}, "ground_state": {"method": "r²SCAN", "program": "our DFT code", "energy_above_hull_meV_per_atom": 81, "magnetic_order": "ferromagnetic", "kind_of_order_is_decided_in_this_method": false}, "notes_on_the_results": {"notes": ["The remaining notes are on the crystal's structure and ground state.", "The magnetic order is undecided, since the lowest states are too close to rank with confidence.", "The ground state leaves out spin–orbit coupling, which is strong on Rh, and can change or remove the moments, and with them the order and any gap."]}, "run_times": {"this_property": ["Our DFT code, r²SCAN single point with Bader charges (12 atoms, 512 k-points, spin-polarised): 42 s on 16 vCPUs (AMD EPYC)."]}}